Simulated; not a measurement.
{"formula": "CuHg2AlS4", "space_group": "I-4", "property": "pair of antisites", "of": {"defect": "Cu and Hg on each other's sites", "charge": 0}, "method": {"name": "r²SCAN supercell, relaxed in a fixed cell", "program": "dft", "known_error": "It wasn't checked against measurement; in our tests larger cells changed it by up to 0.52 eV, and may change it by more where the two atoms aren't neighbours or leave their sites."}, "notes": ["Two nearby atoms of unlike elements, from among Al, Cu and Hg, were exchanged in a supercell of 64 atoms that repeats every 11.3 Å, and all atoms were relaxed in the fixed cell.", "Only the neutral defect was calculated, though in a crystal with a gap a charged one may cost less.", "An element's sites are numbered in the order in which the structure lists them.", "The values leave out spin–orbit coupling.", "The remaining notes are on the crystal's structure and ground state.", "r²SCAN puts Cu's and Ag's filled d levels too high, so such a compound's gap is typically 0.6 to 1.1 eV too narrow, and can close."], "structure": {"cell": {"a": 5.648, "c": 10.938}, "sites": [["Cu", "2a", 0, 0, 0], ["Hg", "2b", 0, 0, 0.5], ["Hg", "2c", 0, 0.5, 0.25], ["Al", "2d", 0, 0.5, 0.75], ["S", "8g", 0.2057, 0.2531, 0.8745]], "relaxed_in": "r²SCAN", "starting_structure": "a calculated one from the Alexandria database"}, "values": {"energy_to_exchange_two_nearby_atoms_eV": 0.31}, "ground_state": {"method": "r²SCAN", "program": "dft", "energy_above_hull_meV_per_atom": 16, "magnetic_order": "none"}, "notes_on_the_results": {"notes": ["The cheapest pair is Cu–Hg1 (3.99 Å), whose exchange takes 0.31 eV.", "The mean distance to the atoms that were nearest to each site goes from 2.30 to 2.54 Å with Hg on Cu's site (4 S) and from 2.57 to 2.33 Å with Cu on Hg1's site (4 S).", "The crystal's gap in r²SCAN is 0.50 eV, and the swap leaves no level deep in it, and no free electrons or holes.", "A learned potential (PET-OMat) gave DFT its first guesses, and found no other low minimum by pushing the atoms around this pair, leaving aside any in which it goes back. Also relaxed: Cu–Hg2 (3.93 Å), 0.07 eV higher; Al–Hg1 (3.93 Å), 0.35 eV higher; Al–Cu (3.93 Å), 0.39 eV higher; Al–Hg2 (3.99 Å), 0.49 eV higher."]}, "run_times": {"this_property": ["The learned potential PET-OMat, relaxations of a supercell with an antisite pair (64 atoms, 5 defect positions): 44 s on 16 vCPUs (AMD EPYC).", "r²SCAN relaxation in a fixed cell, 2 runs (64 atoms, 2×2×2 k-mesh): 5 s (4 steps) and 5 s (5 steps) on one H100 GPU.", "r²SCAN relaxation in a fixed cell, 4 runs (64 atoms, 2×2×2 k-mesh): from 25 s (4 steps) to 39 s (5 steps) on 16 vCPUs, summing to 2.1 min.", "r²SCAN single point, 13 runs: from 6 s (8 atoms, 4×4×4 k-mesh) to 5.4 min (64 atoms, 2×2×2 k-mesh, spin-polarised) on 4 vCPUs, summing to 40 min.", "Together these used 3.5 vCPU-hours and 10 s of an H100.", "Its runs, timed or not, include those on the perfect crystal."]}}